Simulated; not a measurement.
{"formula": "Ca2CeNbO6", "space_group": "Pc", "property": "magnetic ground state among collinear orders", "method": {"name": "r²SCAN+U (U = 1 eV on Ce)", "program": "dft", "known_error": "On oxides and halides of Ce and uranium we have tested it on only two measured magnets, which are too few to give its error."}, "notes": ["The moments are spins alone, and a site's is that within a sphere whose radius is about 0.4 of its atom's shortest bond.", "The electrons with a U may settle in several states, and this is the lowest that a search found in this cell. The moment on Ce is the spin alone, without the orbital moment, which opposes the spin and is usually larger.", "In our tests on UO₂, CeO₂ and CeF₃, the gap in r²SCAN+U was about 1 to 3 eV too narrow (against the measured gaps in Chen and Kaltsoyannis, J. Phys. Chem. C 126, 11426, 2022; Lukens et al., Chemical Science, 2023; and Itoh et al., Journal of Luminescence, 2009)."], "caution": "Some of these results are doubtful; see the notes after them.", "values": {"magnetic_order": "ferromagnetic", "kind_of_order_is_decided_in_this_method": false, "net_moment_μB_per_formula_unit": 1.0, "magnetisation_T": 0.086, "site_moments_μB": {"Ce": 0.94}, "list_of_orders": [{"order": "spins opposed in all of the Ce–Ce pairs at 5.48 Å, none at 5.64 Å and all at 5.89 Å", "energy_meV_per_magnetic_atom": -0.2}, {"order": "spins opposed in half of the Ce–Ce pairs at 5.48 Å, all at 5.64 Å and none at 5.89 Å", "energy_meV_per_magnetic_atom": -0.1}, {"order": "spins opposed in half of the Ce–Ce pairs at 5.48 Å, all at 5.64 Å and all at 5.89 Å", "energy_meV_per_magnetic_atom": -0.1}, {"order": "spins opposed in none of the Ce–Ce pairs at 5.48 Å, none at 5.64 Å and all at 5.89 Å", "energy_meV_per_magnetic_atom": 0.0}, {"order": "parallel spins", "energy_meV_per_magnetic_atom": 0}]}, "structure": {"cell": {"a": 5.637, "b": 5.893, "c": 9.902, "beta": 124.62}, "sites": [["Ca", "2a", 0, 0.1929, 0], ["Ca", "2a", 0.2304, 0.249, 0.7484], ["Ce", "2a", 0.4626, 0.3017, 0.4915], ["Nb", "2a", 0.7288, 0.2473, 0.2466], ["O", "2a", 0.0749, 0.0656, 0.3078], ["O", "2a", 0.3901, 0.4207, 0.1997], ["O", "2a", 0.4928, 0.0385, 0.6805], ["O", "2a", 0.6202, 0.3002, 0.0208], ["O", "2a", 0.8435, 0.1922, 0.4791], ["O", "2a", 0.9759, 0.4742, 0.8202]], "relaxed_in": "r²SCAN+U (U = 1 eV on Ce)", "starting_structure": "a guess, made by putting other elements into another crystal's structure, and relaxing or resizing it with learned potentials"}, "ground_state": {"method": "r²SCAN+U", "program": "dft", "energy_above_hull_meV_per_atom": 1}, "notes_on_the_results": {"notes": ["By their coarse meshes of k-points, the list's energies can be several meV off.", "The lowest orders that were compared lie within 1 meV per magnetic atom of each other, so in this method the crystal would order only below about 10 K, if at all, unless other pairs of spins couple more strongly.", "The magnetic order is undecided, since the lowest states are too close to rank with confidence. One of them has opposed spins and no net moment, and the values are for another. The pairs that O bridges at over 140° are Ce–O–Ce at 5.48 Å (150 to 155°).", "This is the lowest state found from 13 collinear starts. The list's distances and energies, per Ce, are from rougher runs with fewer k-points, on the structure relaxed from parallel spins. The differences below zero are too small for those runs to tell, and the lowest had no final run. The list leaves out further states, from 0.0 up."]}}